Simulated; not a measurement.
{"material": "amorphous Ba₂Lu₂O₅ on GaN", "family": "amorphous insulators on GaN and silicon carbide", "design": {"channel": "GaN", "host": "Lu", "guest": "Ba", "share": 0.5, "nitrogen": 0}, "what": "one periodic stack of amorphous Ba₂Lu₂O₅ and GaN(0001), with two interfaces", "formula": "Ba22Ga120Lu22H18N120O64", "method": "Quenched from the melt with the learned potential PET-MAD, and partly relaxed in r²SCAN with the channel's inner planes held. The barriers use this stack's line-up, HSE06 edges for the channel, and dielectric-dependent PBE0 edges for the vibrating glass. The channel is two mirrored halves, whose backs are capped with hydrogen and face each other across a gap.", "check_against_measurements": {"summary": "Barriers for holes were compared with 18 photoemission values from three groups, mostly of simple oxides on GaN. A change of insulator within one group's values was 0.63 eV off, against 1.03 eV for predicting no change, but among the metal oxides alone it was hardly better than predicting no change. Barriers for electrons failed the same check (1.6 eV off, no better than no change), and oxynitrides, the interface's own dipole and the other properties are unchecked.", "properties": {"barrier for holes": {"bar": "missed, with an error in a change of 0.63 eV, where 0.5 was allowed and predicting no change gives 1.03", "least_change_taken_as_resolved": "0.65 eV"}}, "failed": {"barrier for electrons": "an error in a change of 1.63 eV, against a bar of 0.50 and 1.60 for predicting no change"}}, "known_limit": "Against 12 measured cases on GaN and SiC, ten of this method's conduction edges were within about 0.8 eV, as often high as low. MgO's was about 3 eV too low, and that of an oxide of Al and Ti 1.5 eV too high. So a change in the barrier for electrons between insulators was no better than predicting none.", "caveats": ["By our own rule, a cell is partly crystallised if its cations' strongest Bragg peak is over half a perfect crystal's. Glassy ones have 0.15 to 0.4 of it, and some lie between.", "The hybrid's gaps of these glasses can miss those of real films by about 2 eV either way. Silica's is 9.9 eV against a measured 8.9 (Afanas'ev and Stesmans, 2000), and MgO's barriers on GaN are 2.3 eV for holes and 0.1 for electrons, against a measured 1.2 and 2.8 (Supardan and colleagues, 2019)."], "quench_ps": 13.8, "partly_crystallised": false, "strongest_bragg_peak_of_the_cations": 0.232, "barriers_ev": {"electrons": 2.088, "holes": -0.374}, "r2scan_gap_at_one_k_point_ev": 1.046, "largest_force_left_ev_angstrom": 0.487, "structure_from_learned_potential": {"lattice_angstrom": [[9.567, 5.524, 0.0], [-9.567, 5.524, 0.0], [0.0, 0.0, 49.843]], "sites_fractional": [["Ga", 0.9995, 0.4993, 0.5635], ["Ga", 0.1666, 0.8321, 0.5611], ["Ga", 0.0031, 0.0027, 0.5641], ["Ga", 0.1628, 0.3306, 0.5634], ["Ga", 0.3345, 0.6673, 0.5509], ["Ga", 0.3355, 0.172, 0.5629], ["Ga", 0.5011, 0.5029, 0.5642], ["Ga", 0.6685, 0.8348, 0.5646], ["Ga", 0.498, 0.0013, 0.5645], ["Ga", 0.6666, 0.3376, 0.5641], ["Ga", 0.8337, 0.6686, 0.5637], ["Ga", 0.831, 0.1659, 0.5547], ["N", 0.165, 0.6647, 0.5484], ["N", 0.3344, 0.0025, 0.5502], ["N", 0.1667, 0.1675, 0.5499], ["N", 0.3325, 0.4979, 0.5495], ["N", 0.5032, 0.8371, 0.5501], ["N", 0.5008, 0.3375, 0.55], ["N", 0.6666, 0.6691, 0.5508], ["N", 0.8346, 0.9997, 0.55], ["N", 0.664, 0.1678, 0.5502], ["N", 0.8346, 0.502, 0.5506], ["N", 0.9992, 0.8342, 0.55], ["N", 0.9988, 0.334, 0.5494], ["Ga", 0.1629, 0.6664, 0.509], ["Ga", 0.3336, 0.001, 0.511], ["Ga", 0.1666, 0.1659, 0.511], ["Ga", 0.3337, 0.4956, 0.5096], ["Ga", 0.5047, 0.8381, 0.5098], ["Ga", 0.5, 0.3337, 0.511], ["Ga", 0.6667, 0.6664, 0.5114], ["Ga", 0.8343, 0.9979, 0.5101], ["Ga", 0.6642, 0.1675, 0.5102], ["Ga", 0.8329, 0.5003, 0.5113], ["Ga", 0.999, 0.8332, 0.5109], ["Ga", 0.0022, 0.3356, 0.5099], ["N", 0.0, 0.5, 0.498], ["N", 0.1667, 0.8333, 0.498], ["N", 0.0, 0.0, 0.498], ["N", 0.1667, 0.3333, 0.498], ["N", 0.3333, 0.6667, 0.498], ["N", 0.3333, 0.1667, 0.498], ["N", 0.5, 0.5, 0.498], ["N", 0.6667, 0.8333, 0.498], ["N", 0.5, 0.0, 0.498], ["N", 0.6667, 0.3333, 0.498], ["N", 0.8333, 0.6667, 0.498], ["N", 0.8333, 0.1667, 0.498], ["Ga", 0.0, 0.5, 0.4587], ["Ga", 0.1667, 0.8333, 0.4587], ["Ga", 0.0, 0.0, 0.4587], ["Ga", 0.1667, 0.3333, 0.4587], ["Ga", 0.3333, 0.6667, 0.4587], ["Ga", 0.3333, 0.1667, 0.4587], ["Ga", 0.5, 0.5, 0.4587], ["Ga", 0.6667, 0.8333, 0.4587], ["Ga", 0.5, 0.0, 0.4587], ["Ga", 0.6667, 0.3333, 0.4587], ["Ga", 0.8333, 0.6667, 0.4587], ["Ga", 0.8333, 0.1667, 0.4587], ["N", 0.1667, 0.6667, 0.4459], ["N", 0.3333, 1.0, 0.4459], ["N", 0.1667, 0.1667, 0.4459], ["N", 0.3333, 0.5, 0.4459], ["N", 0.5, 0.8333, 0.4459], ["N", 0.5, 0.3333, 0.4459], ["N", 0.6667, 0.6667, 0.4459], ["N", 0.8333, 1.0, 0.4459], ["N", 0.6667, 0.1667, 0.4459], ["N", 0.8333, 0.5, 0.4459], ["N", 0.0, 0.8333, 0.4459], ["N", 1.0, 0.3333, 0.4459], ["Ga", 0.1667, 0.6667, 0.4066], ["Ga", 0.3333, 1.0, 0.4066], ["Ga", 0.1667, 0.1667, 0.4066], ["Ga", 0.3333, 0.5, 0.4066], ["Ga", 0.5, 0.8333, 0.4066], ["Ga", 0.5, 0.3333, 0.4066], ["Ga", 0.6667, 0.6667, 0.4066], ["Ga", 0.8333, 1.0, 0.4066], ["Ga", 0.6667, 0.1667, 0.4066], ["Ga", 0.8333, 0.5, 0.4066], ["Ga", 0.0, 0.8333, 0.4066], ["Ga", 1.0, 0.3333, 0.4066], ["N", 0.0, 0.5, 0.3938], ["N", 0.1667, 0.8333, 0.3938], ["N", 0.0, 0.0, 0.3938], ["N", 0.1667, 0.3333, 0.3938], ["N", 0.3333, 0.6667, 0.3938], ["N", 0.3333, 0.1667, 0.3938], ["N", 0.5, 0.5, 0.3938], ["N", 0.6667, 0.8333, 0.3938], ["N", 0.5, 0.0, 0.3938], ["N", 0.6667, 0.3333, 0.3938], ["N", 0.8333, 0.6667, 0.3938], ["N", 0.8333, 0.1667, 0.3938], ["Ga", 0.0, 0.5, 0.3545], ["Ga", 0.1667, 0.8333, 0.3545], ["Ga", 0.0, 0.0, 0.3545], ["Ga", 0.1667, 0.3333, 0.3545], ["Ga", 0.3333, 0.6667, 0.3545], ["Ga", 0.3333, 0.1667, 0.3545], ["Ga", 0.5, 0.5, 0.3545], ["Ga", 0.6667, 0.8333, 0.3545], ["Ga", 0.5, 0.0, 0.3545], ["Ga", 0.6667, 0.3333, 0.3545], ["Ga", 0.8333, 0.6667, 0.3545], ["Ga", 0.8333, 0.1667, 0.3545], ["N", 0.1667, 0.6667, 0.3417], ["N", 0.3333, 1.0, 0.3417], ["N", 0.1667, 0.1667, 0.3417], ["N", 0.3333, 0.5, 0.3417], ["N", 0.5, 0.8333, 0.3417], ["N", 0.5, 0.3333, 0.3417], ["N", 0.6667, 0.6667, 0.3417], ["N", 0.8333, 1.0, 0.3417], ["N", 0.6667, 0.1667, 0.3417], ["N", 0.8333, 0.5, 0.3417], ["N", 0.0, 0.8333, 0.3417], ["N", 1.0, 0.3333, 0.3417], ["H", 0.3333, 1.0, 0.3212], ["H", 0.1667, 0.1667, 0.3212], ["H", 0.3333, 0.5, 0.3212], ["H", 0.5, 0.8333, 0.3212], ["H", 0.6667, 0.6667, 0.3212], ["H", 0.6667, 0.1667, 0.3212], ["H", 0.8333, 0.5, 0.3212], ["H", 0.0, 0.8333, 0.3212], ["H", 1.0, 0.3333, 0.3212], ["Ga", 0.0041, 0.5025, 0.9976], ["Ga", 0.1615, 0.8311, 0.9971], ["Ga", 0.0059, 0.0045, 0.9984], ["Ga", 0.1694, 0.3363, 0.0067], ["Ga", 0.3326, 0.6743, 0.9962], ["Ga", 0.3531, 0.1678, 0.0042], ["Ga", 0.4945, 0.4925, 0.9994], ["Ga", 0.6686, 0.8382, 0.0069], ["Ga", 0.5, 0.0187, 0.0033], ["Ga", 0.6515, 0.3179, 0.0047], ["Ga", 0.8301, 0.6667, 0.9979], ["Ga", 0.8293, 0.1664, 0.9961], ["N", 0.1668, 0.6684, 0.012], ["N", 0.323, 0.9899, 0.015], ["N", 0.1787, 0.1713, 0.0121], ["N", 0.3345, 0.5082, 0.0122], ["N", 0.5009, 0.8431, 0.0111], ["N", 0.5017, 0.3398, 0.0168], ["N", 0.6612, 0.6656, 0.0122], ["N", 0.8382, 0.0053, 0.012], ["N", 0.6739, 0.1667, 0.0158], ["N", 0.8272, 0.4936, 0.0105], ["N", 0.9966, 0.833, 0.0119], ["N", 0.9982, 0.3308, 0.0115], ["Ga", 0.1668, 0.6675, 0.0511], ["Ga", 0.3305, 0.997, 0.0535], ["Ga", 0.1676, 0.1655, 0.0527], ["Ga", 0.3355, 0.5034, 0.0523], ["Ga", 0.4978, 0.8336, 0.0524], ["Ga", 0.5003, 0.3346, 0.0546], ["Ga", 0.6668, 0.6646, 0.0524], ["Ga", 0.8363, 0.0033, 0.0522], ["Ga", 0.6684, 0.1665, 0.0539], ["Ga", 0.8338, 0.5002, 0.0513], ["Ga", 0.0003, 0.8331, 0.0512], ["Ga", 0.9973, 0.3333, 0.0519], ["N", 0.0, 0.5, 0.0649], ["N", 0.1667, 0.8333, 0.0649], ["N", 0.0, 0.0, 0.0649], ["N", 0.1667, 0.3333, 0.0649], ["N", 0.3333, 0.6667, 0.0649], ["N", 0.3333, 0.1667, 0.0649], ["N", 0.5, 0.5, 0.0649], ["N", 0.6667, 0.8333, 0.0649], ["N", 0.5, 0.0, 0.0649], ["N", 0.6667, 0.3333, 0.0649], ["N", 0.8333, 0.6667, 0.0649], ["N", 0.8333, 0.1667, 0.0649], ["Ga", 0.0, 0.5, 0.1042], ["Ga", 0.1667, 0.8333, 0.1042], ["Ga", 0.0, 0.0, 0.1042], ["Ga", 0.1667, 0.3333, 0.1042], ["Ga", 0.3333, 0.6667, 0.1042], ["Ga", 0.3333, 0.1667, 0.1042], ["Ga", 0.5, 0.5, 0.1042], ["Ga", 0.6667, 0.8333, 0.1042], ["Ga", 0.5, 0.0, 0.1042], ["Ga", 0.6667, 0.3333, 0.1042], ["Ga", 0.8333, 0.6667, 0.1042], ["Ga", 0.8333, 0.1667, 0.1042], ["N", 0.1667, 0.6667, 0.1171], ["N", 0.3333, 1.0, 0.1171], ["N", 0.1667, 0.1667, 0.1171], ["N", 0.3333, 0.5, 0.1171], ["N", 0.5, 0.8333, 0.1171], ["N", 0.5, 0.3333, 0.1171], ["N", 0.6667, 0.6667, 0.1171], ["N", 0.8333, 1.0, 0.1171], ["N", 0.6667, 0.1667, 0.1171], ["N", 0.8333, 0.5, 0.1171], ["N", 0.0, 0.8333, 0.1171], ["N", 1.0, 0.3333, 0.1171], ["Ga", 0.1667, 0.6667, 0.1563], ["Ga", 0.3333, 1.0, 0.1563], ["Ga", 0.1667, 0.1667, 0.1563], ["Ga", 0.3333, 0.5, 0.1563], ["Ga", 0.5, 0.8333, 0.1563], ["Ga", 0.5, 0.3333, 0.1563], ["Ga", 0.6667, 0.6667, 0.1563], ["Ga", 0.8333, 1.0, 0.1563], ["Ga", 0.6667, 0.1667, 0.1563], ["Ga", 0.8333, 0.5, 0.1563], ["Ga", 0.0, 0.8333, 0.1563], ["Ga", 1.0, 0.3333, 0.1563], ["N", 0.0, 0.5, 0.1692], ["N", 0.1667, 0.8333, 0.1692], ["N", 0.0, 0.0, 0.1692], ["N", 0.1667, 0.3333, 0.1692], ["N", 0.3333, 0.6667, 0.1692], ["N", 0.3333, 0.1667, 0.1692], ["N", 0.5, 0.5, 0.1692], ["N", 0.6667, 0.8333, 0.1692], ["N", 0.5, 0.0, 0.1692], ["N", 0.6667, 0.3333, 0.1692], ["N", 0.8333, 0.6667, 0.1692], ["N", 0.8333, 0.1667, 0.1692], ["Ga", 0.0, 0.5, 0.2084], ["Ga", 0.1667, 0.8333, 0.2084], ["Ga", 0.0, 0.0, 0.2084], ["Ga", 0.1667, 0.3333, 0.2084], ["Ga", 0.3333, 0.6667, 0.2084], ["Ga", 0.3333, 0.1667, 0.2084], ["Ga", 0.5, 0.5, 0.2084], ["Ga", 0.6667, 0.8333, 0.2084], ["Ga", 0.5, 0.0, 0.2084], ["Ga", 0.6667, 0.3333, 0.2084], ["Ga", 0.8333, 0.6667, 0.2084], ["Ga", 0.8333, 0.1667, 0.2084], ["N", 0.1667, 0.6667, 0.2213], ["N", 0.3333, 1.0, 0.2213], ["N", 0.1667, 0.1667, 0.2213], ["N", 0.3333, 0.5, 0.2213], ["N", 0.5, 0.8333, 0.2213], ["N", 0.5, 0.3333, 0.2213], ["N", 0.6667, 0.6667, 0.2213], ["N", 0.8333, 1.0, 0.2213], ["N", 0.6667, 0.1667, 0.2213], ["N", 0.8333, 0.5, 0.2213], ["N", 0.0, 0.8333, 0.2213], ["N", 1.0, 0.3333, 0.2213], ["H", 0.3333, 1.0, 0.2417], ["H", 0.1667, 0.1667, 0.2417], ["H", 0.3333, 0.5, 0.2417], ["H", 0.5, 0.8333, 0.2417], ["H", 0.6667, 0.6667, 0.2417], ["H", 0.6667, 0.1667, 0.2417], ["H", 0.8333, 0.5, 0.2417], ["H", 0.0, 0.8333, 0.2417], ["H", 1.0, 0.3333, 0.2417], ["Lu", 0.202, 0.8629, 0.6779], ["Lu", 0.9763, 0.8533, 0.9385], ["O", 0.7819, 0.1596, 0.9615], ["Lu", 0.9982, 0.6537, 0.6238], ["O", 0.2247, 0.0361, 0.7023], ["O", 0.1601, 0.3374, 0.5993], ["O", 0.6676, 0.8711, 0.7124], ["O", 0.3533, 0.6987, 0.9601], ["O", 0.2772, 0.6816, 0.7623], ["O", 0.5075, 0.3903, 0.7508], ["Lu", 0.9511, 0.5753, 0.8798], ["Ba", 0.3055, 0.6524, 0.614], ["O", 0.7798, 0.9513, 0.6556], ["O", 0.9275, 0.4219, 0.8482], ["Lu", 0.45, 0.9024, 0.7828], ["O", 0.2518, 0.5098, 0.8402], ["Ba", 0.7563, 0.7231, 0.8778], ["Ba", 0.436, 0.3111, 0.7017], ["O", 0.3355, 0.1773, 0.6002], ["O", 0.0091, 0.1816, 0.8626], ["O", 0.0273, 0.852, 0.6463], ["O", 0.4845, 0.3345, 0.6473], ["Ba", 0.1706, 0.877, 0.7448], ["O", 0.6757, 0.1489, 0.6476], ["Lu", 0.3257, 0.3508, 0.6234], ["Lu", 0.663, 0.5015, 0.6274], ["O", 0.3336, 0.009, 0.6474], ["O", 0.4248, 0.1413, 0.9086], ["O", 0.9411, 0.6918, 0.847], ["Ba", 0.7606, 0.6166, 0.7425], ["O", 0.6827, 0.8576, 0.6008], ["O", 0.2718, 0.9212, 0.7929], ["Ba", 0.6842, 0.1084, 0.7006], ["O", 0.5692, 0.106, 0.8006], ["O", 0.2904, 0.7699, 0.7031], ["Lu", 0.518, 0.173, 0.628], ["O", 0.6917, 0.1294, 0.894], ["O", 0.0281, 0.4349, 0.6927], ["Ba", 0.7622, 0.481, 0.8184], ["O", 0.3316, 0.8332, 0.9084], ["Ba", 0.9087, 0.1113, 0.9157], ["O", 0.987, 0.7236, 0.7023], ["Lu", 0.3875, 0.0959, 0.8214], ["O", 0.818, 0.6664, 0.9617], ["Lu", 0.628, 0.7822, 0.8121], ["Lu", 0.6059, 0.2513, 0.8848], ["Ba", 0.16, 0.678, 0.8152], ["O", 0.2486, 0.4479, 0.6493], ["O", 0.9227, 0.8938, 0.7451], ["Lu", 0.4419, 0.7667, 0.7314], ["O", 0.6855, 0.861, 0.8515], ["O", 0.4969, 0.1657, 0.9779], ["Ba", 0.4206, 0.7436, 0.8691], ["O", 0.4675, 0.7776, 0.653], ["O", 0.0173, 0.5146, 0.9614], ["Ba", 0.4026, 0.3972, 0.8548], ["O", 0.009, 0.9984, 0.6008], ["O", 0.4691, 0.4351, 0.9651], ["O", 0.6552, 0.337, 0.6001], ["O", 0.5043, 0.9999, 0.6008], ["Ba", 0.9646, 0.9616, 0.697], ["Ba", 0.557, 0.656, 0.9383], ["Ba", 0.776, 0.4255, 0.945], ["O", 0.492, 0.9828, 0.7412], ["Lu", 0.2342, 0.9466, 0.8935], ["O", 0.5842, 0.5732, 0.8165], ["O", 0.7173, 0.39, 0.7085], ["O", 0.1117, 0.026, 0.9103], ["Lu", 0.8404, 0.8457, 0.6272], ["O", 0.1674, 0.846, 0.9606], ["Ba", 0.7541, 0.1119, 0.8392], ["O", 0.5823, 0.8013, 0.7684], ["Ba", 0.2909, 0.2023, 0.9414], ["O", 0.1452, 0.6628, 0.6525], ["Ba", 0.5317, 0.006, 0.9361], ["O", 0.4467, 0.7987, 0.8186], ["O", 0.7971, 0.8547, 0.9217], ["Ba", 0.0405, 0.0131, 0.8311], ["O", 0.0323, 0.0388, 0.963], ["Lu", 0.1735, 0.6755, 0.9342], ["O", 0.7476, 0.4604, 0.8956], ["O", 0.1672, 0.8124, 0.5976], ["Ba", 0.0261, 0.4381, 0.7457], ["Ba", 0.6393, 0.2519, 0.7583], ["O", 0.2897, 0.2132, 0.8134], ["O", 0.4943, 0.5802, 0.8916], ["Ba", 0.3774, 0.4362, 0.7846], ["Lu", 0.2418, 0.5805, 0.6804], ["O", 0.4898, 0.5093, 0.6011], ["O", 0.8218, 0.9715, 0.8003], ["O", 0.8782, 0.5123, 0.7712], ["O", 0.5534, 0.2635, 0.8459], ["Lu", 0.8949, 0.5213, 0.6862], ["O", 0.0229, 0.5083, 0.5996], ["O", 0.0368, 0.7393, 0.9099], ["O", 0.0998, 0.5221, 0.898], ["O", 0.7039, 0.6675, 0.6542], ["Lu", 0.6163, 0.9517, 0.6313], ["Lu", 0.5972, 0.7405, 0.6781], ["Lu", 0.1847, 0.9832, 0.6183], ["O", 0.4213, 0.5962, 0.703], ["O", 0.8356, 0.4883, 0.6457], ["O", 0.259, 0.9641, 0.8525], ["Lu", 0.7923, 0.9691, 0.7579], ["Ba", 0.9616, 0.3183, 0.6365], ["O", 0.8454, 0.1717, 0.7433], ["Lu", 0.0831, 0.3939, 0.8641], ["O", 0.8302, 0.6701, 0.6011]]}, "structure_after_r2scan": {"lattice_angstrom": [[9.567, 5.524, 0.0], [-9.567, 5.524, 0.0], [0.0, 0.0, 49.843]], "sites_fractional": [["Ga", 0.001, 0.4999, 0.5644], ["Ga", 0.1684, 0.8327, 0.562], ["Ga", 0.007, 0.0027, 0.5637], ["Ga", 0.1638, 0.33, 0.5644], ["Ga", 0.3347, 0.6665, 0.5527], ["Ga", 0.3371, 0.1727, 0.5639], ["Ga", 0.5031, 0.5035, 0.5644], ["Ga", 0.671, 0.8349, 0.5646], ["Ga", 0.5004, 0.0026, 0.5654], ["Ga", 0.668, 0.3385, 0.5648], ["Ga", 0.8362, 0.6689, 0.5642], ["Ga", 0.8335, 0.1666, 0.5557], ["N", 0.1663, 0.6654, 0.5486], ["N", 0.3364, 0.0034, 0.5506], ["N", 0.1697, 0.1691, 0.5498], ["N", 0.3333, 0.4977, 0.5497], ["N", 0.5038, 0.8369, 0.5504], ["N", 0.5021, 0.3377, 0.5502], ["N", 0.6688, 0.6691, 0.5506], ["N", 0.8372, 0.0007, 0.5499], ["N", 0.6662, 0.1685, 0.5505], ["N", 0.8362, 0.5019, 0.5506], ["N", 0.0016, 0.8335, 0.5498], ["N", 0.0008, 0.3346, 0.5497], ["Ga", 0.1635, 0.6666, 0.5097], ["Ga", 0.3338, 0.0012, 0.5116], ["Ga", 0.1673, 0.1664, 0.5113], ["Ga", 0.3337, 0.4961, 0.5103], ["Ga", 0.5041, 0.8376, 0.5105], ["Ga", 0.5, 0.3337, 0.5115], ["Ga", 0.6672, 0.6664, 0.5117], ["Ga", 0.8346, 0.9984, 0.5105], ["Ga", 0.6646, 0.1677, 0.5108], ["Ga", 0.8331, 0.5004, 0.5118], ["Ga", 0.9994, 0.8329, 0.5112], ["Ga", 0.0022, 0.3357, 0.5105], ["N", 0.0, 0.5, 0.498], ["N", 0.1667, 0.8333, 0.498], ["N", 0.0, 0.0, 0.498], ["N", 0.1667, 0.3333, 0.498], ["N", 0.3333, 0.6667, 0.498], ["N", 0.3333, 0.1667, 0.498], ["N", 0.5, 0.5, 0.498], ["N", 0.6667, 0.8333, 0.498], ["N", 0.5, 0.0, 0.498], ["N", 0.6667, 0.3333, 0.498], ["N", 0.8333, 0.6667, 0.498], ["N", 0.8333, 0.1667, 0.498], ["Ga", 0.0, 0.5, 0.4587], ["Ga", 0.1667, 0.8333, 0.4587], ["Ga", 0.0, 0.0, 0.4587], ["Ga", 0.1667, 0.3333, 0.4587], ["Ga", 0.3333, 0.6667, 0.4587], ["Ga", 0.3333, 0.1667, 0.4587], ["Ga", 0.5, 0.5, 0.4587], ["Ga", 0.6667, 0.8333, 0.4587], ["Ga", 0.5, 0.0, 0.4587], ["Ga", 0.6667, 0.3333, 0.4587], ["Ga", 0.8333, 0.6667, 0.4587], ["Ga", 0.8333, 0.1667, 0.4587], ["N", 0.1667, 0.6667, 0.4459], ["N", 0.3333, 1.0, 0.4459], ["N", 0.1667, 0.1667, 0.4459], ["N", 0.3333, 0.5, 0.4459], ["N", 0.5, 0.8333, 0.4459], ["N", 0.5, 0.3333, 0.4459], ["N", 0.6667, 0.6667, 0.4459], ["N", 0.8333, 1.0, 0.4459], ["N", 0.6667, 0.1667, 0.4459], ["N", 0.8333, 0.5, 0.4459], ["N", 0.0, 0.8333, 0.4459], ["N", 1.0, 0.3333, 0.4459], ["Ga", 0.1667, 0.6667, 0.4066], ["Ga", 0.3333, 1.0, 0.4066], ["Ga", 0.1667, 0.1667, 0.4066], ["Ga", 0.3333, 0.5, 0.4066], ["Ga", 0.5, 0.8333, 0.4066], ["Ga", 0.5, 0.3333, 0.4066], ["Ga", 0.6667, 0.6667, 0.4066], ["Ga", 0.8333, 1.0, 0.4066], ["Ga", 0.6667, 0.1667, 0.4066], ["Ga", 0.8333, 0.5, 0.4066], ["Ga", 0.0, 0.8333, 0.4066], ["Ga", 1.0, 0.3333, 0.4066], ["N", 0.0, 0.5, 0.3938], ["N", 0.1667, 0.8333, 0.3938], ["N", 0.0, 0.0, 0.3938], ["N", 0.1667, 0.3333, 0.3938], ["N", 0.3333, 0.6667, 0.3938], ["N", 0.3333, 0.1667, 0.3938], ["N", 0.5, 0.5, 0.3938], ["N", 0.6667, 0.8333, 0.3938], ["N", 0.5, 0.0, 0.3938], ["N", 0.6667, 0.3333, 0.3938], ["N", 0.8333, 0.6667, 0.3938], ["N", 0.8333, 0.1667, 0.3938], ["Ga", 0.0, 0.5, 0.3545], ["Ga", 0.1667, 0.8333, 0.3545], ["Ga", 0.0, 0.0, 0.3545], ["Ga", 0.1667, 0.3333, 0.3545], ["Ga", 0.3333, 0.6667, 0.3545], ["Ga", 0.3333, 0.1667, 0.3545], ["Ga", 0.5, 0.5, 0.3545], ["Ga", 0.6667, 0.8333, 0.3545], ["Ga", 0.5, 0.0, 0.3545], ["Ga", 0.6667, 0.3333, 0.3545], ["Ga", 0.8333, 0.6667, 0.3545], ["Ga", 0.8333, 0.1667, 0.3545], ["N", 0.1667, 0.6667, 0.3417], ["N", 0.3333, 1.0, 0.3417], ["N", 0.1667, 0.1667, 0.3417], ["N", 0.3333, 0.5, 0.3417], ["N", 0.5, 0.8333, 0.3417], ["N", 0.5, 0.3333, 0.3417], ["N", 0.6667, 0.6667, 0.3417], ["N", 0.8333, 1.0, 0.3417], ["N", 0.6667, 0.1667, 0.3417], ["N", 0.8333, 0.5, 0.3417], ["N", 0.0, 0.8333, 0.3417], ["N", 1.0, 0.3333, 0.3417], ["H", 0.3333, 1.0, 0.3212], ["H", 0.1667, 0.1667, 0.3212], ["H", 0.3333, 0.5, 0.3212], ["H", 0.5, 0.8333, 0.3212], ["H", 0.6667, 0.6667, 0.3212], ["H", 0.6667, 0.1667, 0.3212], ["H", 0.8333, 0.5, 0.3212], ["H", 0.0, 0.8333, 0.3212], ["H", 1.0, 0.3333, 0.3212], ["Ga", 0.006, 0.5007, 0.9993], ["Ga", 0.162, 0.8319, 0.9968], ["Ga", 0.007, 0.0022, 0.9978], ["Ga", 0.1713, 0.335, 0.0048], ["Ga", 0.3318, 0.6739, 0.9963], ["Ga", 0.3609, 0.1903, 0.9968], ["Ga", 0.4858, 0.4844, 0.0013], ["Ga", 0.6672, 0.8369, 0.0057], ["Ga", 0.5025, 0.0245, 0.0028], ["Ga", 0.6562, 0.3187, 0.0045], ["Ga", 0.8276, 0.6585, 0.9977], ["Ga", 0.8295, 0.1617, 0.9963], ["N", 0.1686, 0.6702, 0.0125], ["N", 0.3246, 0.0013, 0.0123], ["N", 0.1764, 0.1696, 0.0118], ["N", 0.3321, 0.5089, 0.013], ["N", 0.5008, 0.8446, 0.0109], ["N", 0.5073, 0.34, 0.0172], ["N", 0.6572, 0.6619, 0.0113], ["N", 0.8383, 0.0011, 0.0121], ["N", 0.6772, 0.1668, 0.0161], ["N", 0.8307, 0.4923, 0.0117], ["N", 0.9938, 0.8285, 0.0117], ["N", 0.999, 0.3274, 0.012], ["Ga", 0.1673, 0.668, 0.0511], ["Ga", 0.3298, 0.9995, 0.0513], ["Ga", 0.1686, 0.1656, 0.0515], ["Ga", 0.3337, 0.5026, 0.0523], ["Ga", 0.4978, 0.8343, 0.0518], ["Ga", 0.4996, 0.3328, 0.0543], ["Ga", 0.6661, 0.6643, 0.0518], ["Ga", 0.8364, 0.0028, 0.0518], ["Ga", 0.6686, 0.1665, 0.0538], ["Ga", 0.8336, 0.4995, 0.0514], ["Ga", 0.9998, 0.8327, 0.0507], ["Ga", 0.9981, 0.3323, 0.0516], ["N", 0.0, 0.5, 0.0649], ["N", 0.1667, 0.8333, 0.0649], ["N", 0.0, 0.0, 0.0649], ["N", 0.1667, 0.3333, 0.0649], ["N", 0.3333, 0.6667, 0.0649], ["N", 0.3333, 0.1667, 0.0649], ["N", 0.5, 0.5, 0.0649], ["N", 0.6667, 0.8333, 0.0649], ["N", 0.5, 0.0, 0.0649], ["N", 0.6667, 0.3333, 0.0649], ["N", 0.8333, 0.6667, 0.0649], ["N", 0.8333, 0.1667, 0.0649], ["Ga", 0.0, 0.5, 0.1042], ["Ga", 0.1667, 0.8333, 0.1042], ["Ga", 0.0, 0.0, 0.1042], ["Ga", 0.1667, 0.3333, 0.1042], ["Ga", 0.3333, 0.6667, 0.1042], ["Ga", 0.3333, 0.1667, 0.1042], ["Ga", 0.5, 0.5, 0.1042], ["Ga", 0.6667, 0.8333, 0.1042], ["Ga", 0.5, 0.0, 0.1042], ["Ga", 0.6667, 0.3333, 0.1042], ["Ga", 0.8333, 0.6667, 0.1042], ["Ga", 0.8333, 0.1667, 0.1042], ["N", 0.1667, 0.6667, 0.1171], ["N", 0.3333, 1.0, 0.1171], ["N", 0.1667, 0.1667, 0.1171], ["N", 0.3333, 0.5, 0.1171], ["N", 0.5, 0.8333, 0.1171], ["N", 0.5, 0.3333, 0.1171], ["N", 0.6667, 0.6667, 0.1171], ["N", 0.8333, 1.0, 0.1171], ["N", 0.6667, 0.1667, 0.1171], ["N", 0.8333, 0.5, 0.1171], ["N", 0.0, 0.8333, 0.1171], ["N", 1.0, 0.3333, 0.1171], ["Ga", 0.1667, 0.6667, 0.1563], ["Ga", 0.3333, 1.0, 0.1563], ["Ga", 0.1667, 0.1667, 0.1563], ["Ga", 0.3333, 0.5, 0.1563], ["Ga", 0.5, 0.8333, 0.1563], ["Ga", 0.5, 0.3333, 0.1563], ["Ga", 0.6667, 0.6667, 0.1563], ["Ga", 0.8333, 1.0, 0.1563], ["Ga", 0.6667, 0.1667, 0.1563], ["Ga", 0.8333, 0.5, 0.1563], ["Ga", 0.0, 0.8333, 0.1563], ["Ga", 1.0, 0.3333, 0.1563], ["N", 0.0, 0.5, 0.1692], ["N", 0.1667, 0.8333, 0.1692], ["N", 0.0, 0.0, 0.1692], ["N", 0.1667, 0.3333, 0.1692], ["N", 0.3333, 0.6667, 0.1692], ["N", 0.3333, 0.1667, 0.1692], ["N", 0.5, 0.5, 0.1692], ["N", 0.6667, 0.8333, 0.1692], ["N", 0.5, 0.0, 0.1692], ["N", 0.6667, 0.3333, 0.1692], ["N", 0.8333, 0.6667, 0.1692], ["N", 0.8333, 0.1667, 0.1692], ["Ga", 0.0, 0.5, 0.2084], ["Ga", 0.1667, 0.8333, 0.2084], ["Ga", 0.0, 0.0, 0.2084], ["Ga", 0.1667, 0.3333, 0.2084], ["Ga", 0.3333, 0.6667, 0.2084], ["Ga", 0.3333, 0.1667, 0.2084], ["Ga", 0.5, 0.5, 0.2084], ["Ga", 0.6667, 0.8333, 0.2084], ["Ga", 0.5, 0.0, 0.2084], ["Ga", 0.6667, 0.3333, 0.2084], ["Ga", 0.8333, 0.6667, 0.2084], ["Ga", 0.8333, 0.1667, 0.2084], ["N", 0.1667, 0.6667, 0.2213], ["N", 0.3333, 1.0, 0.2213], ["N", 0.1667, 0.1667, 0.2213], ["N", 0.3333, 0.5, 0.2213], ["N", 0.5, 0.8333, 0.2213], ["N", 0.5, 0.3333, 0.2213], ["N", 0.6667, 0.6667, 0.2213], ["N", 0.8333, 1.0, 0.2213], ["N", 0.6667, 0.1667, 0.2213], ["N", 0.8333, 0.5, 0.2213], ["N", 0.0, 0.8333, 0.2213], ["N", 1.0, 0.3333, 0.2213], ["H", 0.3333, 1.0, 0.2417], ["H", 0.1667, 0.1667, 0.2417], ["H", 0.3333, 0.5, 0.2417], ["H", 0.5, 0.8333, 0.2417], ["H", 0.6667, 0.6667, 0.2417], ["H", 0.6667, 0.1667, 0.2417], ["H", 0.8333, 0.5, 0.2417], ["H", 0.0, 0.8333, 0.2417], ["H", 1.0, 0.3333, 0.2417], ["Lu", 0.2043, 0.8572, 0.6803], ["Lu", 0.9557, 0.8249, 0.9388], ["O", 0.7755, 0.1415, 0.9618], ["Lu", 0.0019, 0.6524, 0.6254], ["O", 0.2155, 0.0213, 0.7052], ["O", 0.1586, 0.3318, 0.6001], ["O", 0.6577, 0.8304, 0.7086], ["O", 0.3518, 0.6897, 0.96], ["O", 0.2871, 0.6612, 0.7653], ["O", 0.4922, 0.3747, 0.7529], ["Lu", 0.9116, 0.5348, 0.882], ["Ba", 0.3204, 0.6748, 0.6169], ["O", 0.8366, 0.0121, 0.6493], ["O", 0.8913, 0.3797, 0.8514], ["Lu", 0.4347, 0.8857, 0.7844], ["O", 0.2329, 0.5269, 0.8457], ["Ba", 0.7332, 0.6905, 0.8779], ["Ba", 0.4151, 0.2973, 0.7031], ["O", 0.339, 0.179, 0.6009], ["O", 0.0301, 0.1825, 0.8684], ["O", 0.0307, 0.8498, 0.6466], ["O", 0.488, 0.343, 0.6478], ["Ba", 0.1308, 0.8639, 0.7469], ["O", 0.68, 0.1592, 0.6485], ["Lu", 0.3305, 0.3579, 0.6239], ["Lu", 0.6674, 0.5089, 0.6277], ["O", 0.3377, 0.0129, 0.6498], ["O", 0.3788, 0.1075, 0.9086], ["O", 0.9146, 0.6552, 0.8488], ["Ba", 0.7298, 0.6051, 0.7441], ["O", 0.6891, 0.8601, 0.6003], ["O", 0.256, 0.9023, 0.7926], ["Ba", 0.6754, 0.0759, 0.6991], ["O", 0.5444, 0.1025, 0.7998], ["O", 0.2967, 0.761, 0.7047], ["Lu", 0.5201, 0.1771, 0.6297], ["O", 0.6433, 0.0854, 0.8946], ["O", 0.0095, 0.4227, 0.693], ["Ba", 0.7295, 0.4466, 0.8187], ["O", 0.3059, 0.803, 0.907], ["Ba", 0.8632, 0.0658, 0.9117], ["O", 0.9862, 0.7129, 0.7025], ["Lu", 0.3592, 0.0814, 0.8207], ["O", 0.8001, 0.6309, 0.9621], ["Lu", 0.6391, 0.7756, 0.8124], ["Lu", 0.5654, 0.2176, 0.8862], ["Ba", 0.1335, 0.6791, 0.8207], ["O", 0.2751, 0.4719, 0.6504], ["O", 0.9071, 0.8829, 0.7459], ["Lu", 0.4383, 0.7352, 0.7334], ["O", 0.7238, 0.8677, 0.8518], ["O", 0.5173, 0.1765, 0.9768], ["Ba", 0.4306, 0.7433, 0.8702], ["O", 0.4945, 0.8039, 0.6542], ["O", 0.0217, 0.4947, 0.9637], ["Ba", 0.3724, 0.3809, 0.8535], ["O", 0.0205, 0.9958, 0.5996], ["O", 0.3993, 0.3675, 0.9713], ["O", 0.655, 0.3405, 0.6006], ["O", 0.5123, 0.0055, 0.6016], ["Ba", 0.9399, 0.9283, 0.6951], ["Ba", 0.541, 0.6106, 0.94], ["Ba", 0.7863, 0.3789, 0.9442], ["O", 0.5366, 0.9543, 0.7459], ["Lu", 0.2018, 0.9106, 0.8919], ["O", 0.5695, 0.5602, 0.822], ["O", 0.6918, 0.3839, 0.7089], ["O", 0.0688, 0.9808, 0.9076], ["Lu", 0.8528, 0.8577, 0.6266], ["O", 0.1516, 0.821, 0.9603], ["Ba", 0.7161, 0.0946, 0.8361], ["O", 0.5882, 0.7403, 0.7682], ["Ba", 0.2387, 0.2013, 0.9302], ["O", 0.154, 0.6641, 0.6533], ["Ba", 0.4903, 0.975, 0.9375], ["O", 0.4823, 0.8221, 0.8207], ["O", 0.7654, 0.8155, 0.924], ["Ba", 0.0128, 0.007, 0.8339], ["O", 0.0263, 0.0208, 0.962], ["Lu", 0.1545, 0.65, 0.9342], ["O", 0.7107, 0.4234, 0.8986], ["O", 0.1743, 0.8132, 0.5982], ["Ba", 0.0127, 0.4209, 0.7477], ["Ba", 0.6306, 0.2375, 0.7562], ["O", 0.2625, 0.201, 0.8148], ["O", 0.4676, 0.5516, 0.8943], ["Ba", 0.3732, 0.4508, 0.7831], ["Lu", 0.22, 0.5646, 0.6831], ["O", 0.4932, 0.5137, 0.601], ["O", 0.8073, 0.9807, 0.7988], ["O", 0.8558, 0.4869, 0.7725], ["O", 0.5196, 0.2382, 0.8476], ["Lu", 0.8746, 0.5076, 0.6879], ["O", 0.0252, 0.5086, 0.6001], ["O", 0.0129, 0.7057, 0.911], ["O", 0.0456, 0.4719, 0.9041], ["O", 0.7094, 0.6839, 0.653], ["Lu", 0.6411, 0.9685, 0.6315], ["Lu", 0.5582, 0.6919, 0.6774], ["Lu", 0.1917, 0.9827, 0.6197], ["O", 0.3934, 0.5575, 0.7051], ["O", 0.834, 0.492, 0.6466], ["O", 0.2326, 0.9296, 0.8507], ["Lu", 0.7697, 0.9547, 0.7569], ["Ba", 0.9573, 0.3095, 0.638], ["O", 0.8416, 0.1609, 0.7397], ["Lu", 0.0648, 0.3818, 0.8676], ["O", 0.8359, 0.6716, 0.6011]]}, "definitions": "The barrier for holes is the channel's valence edge less the insulator's, and that for electrons is the insulator's conduction edge less the channel's. By our own rule, the glass's valence edge passes over one filled level for every 20 anions, which in oxides usually puts it 0.2 to 0.7 eV under the highest, and with nitrogen can put it further. Its conduction edge passes over up to as many empty levels that are spread over fewer than ten atoms.", "run_times": ["r²SCAN and HSE06 on the channel's crystal (4 atoms): 11 s on 16 vCPUs (Intel Xeon).", "melt, quench and vibrations of the glass with PET-MAD, 6 runs (90 atoms): 1,459 to 2,701 s each on 4 vCPUs (AMD EPYC).", "r²SCAN relaxation of the glass in the DFT code, 6 runs (90 atoms): 147 to 677 s each on 16 vCPUs (AMD EPYC, Intel Xeon).", "levels of the glass in the DFT code, once with HSE06 and twice with dielectric-dependent PBE0, 6 runs (90 atoms): 462 to 1,016 s each on 16 vCPUs (AMD EPYC, Intel Xeon).", "melt and quench of the insulator on the channel with PET-MAD, 10 runs (276 atoms): 1,076 to 1,989 s each on 16 vCPUs (AMD EPYC).", "r²SCAN relaxation of the stack in the DFT code, 10 runs (366 atoms): 608 to 1,109 s each on 16 vCPUs (AMD EPYC, Intel Xeon)."]}